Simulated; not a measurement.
{"series": "on several surfaces: Zr(NMe₂)₄ dissociates at its bond to NMe₂", "what_changes": "the surface", "about": "These values are gathered from the members' own records, and the series may have further members that aren't given here. A pair of members is compared in the methods that have both. The methods disagree on it if two put it in opposite orders, each by more than any stated margin, and it's otherwise too close to tell if one is within that margin. Signs are counted likewise. A percentage is null where the mean size is within the margin. Agreement between methods doesn't show that they're right.", "quantities": [{"quantity": "the barrier from the lowest earlier minimum on the surface to the saddle, in eV", "methods_and_checks": [{"for": ["bare Ge(100), with buckled dimers (p(2×2))", "bare monoclinic HfO₂(-111)", "bare wurtzite ZnO(10-10)"], "about": "Plane-wave PAW DFT on slabs in the DFT code, with no zero-point terms. A learned potential proposed the structures, r²SCAN+rVV10 converged them, and any other method is a single point on those. This sort of step missed our check against measurements. Against 2 measured activation energies of water's and methanol's sticking on Si(001), with zero-point terms added, r²SCAN+rVV10 was off by 0.45 eV on average (123% of their mean size), and too low in each. On the same structures the error was 0.27 eV (74%) in HSE06-D3(BJ), 0.33 eV (92%) in rev-vdW-DF2, 0.15 eV (40%) in RPBE. An apparent activation energy of sticking is only a rough measure of the saddle's energy from the gas. No precursor was checked. RPBE has no dispersion term, so can put a state that dispersion binds, as it does a large adsorbed molecule, far too high. The methods' agreement is therefore also counted without it."}, {"for": ["bare TiN(100)"], "about": "Plane-wave PAW DFT on slabs in the DFT code, with no zero-point terms. A learned potential proposed the structures, r²SCAN+rVV10 converged them, and any other method is a single point on those. This sort of step missed our check against measurements. Against 10 barriers from the gas to the dissociation of H₂, CH₄ and NH₃ on elemental metals, derived from experiments, r²SCAN+rVV10 was off by 0.34 eV on average (55% of their mean size), and too low in 9. Of 24 differences over 0.3 eV between those cases, r²SCAN+rVV10 had the right sign in 24, and was off by 0.26 eV (35%) on average. Most of the references are for a rigid face, where ours relaxes. That of H₂ on Ru is on the way in from the gas, where ours is a later saddle. No precursor was checked. RPBE has no dispersion term, so can put a state that dispersion binds, as it does a large adsorbed molecule, far too high. The methods' agreement is therefore also counted without it."}], "members": [{"member": "bare Ge(100), with buckled dimers (p(2×2))", "note": "Its own record lists a doubt. Its saddle is very loose, or another motion's.", "r²SCAN+rVV10": 0.41, "HSE06-D3(BJ)": 0.31, "rev-vdW-DF2": 0.45, "RPBE": 0.52}, {"member": "bare TiN(100)", "note": "Its own record lists a doubt. The program warned of one of its states in rev-vdW-DF2 and RPBE.", "r²SCAN+rVV10": 1.15, "rev-vdW-DF2": 1.1, "RPBE": 1.23}, {"member": "bare monoclinic HfO₂(-111)", "note": "No saddle was found, and the barrier is unknown."}, {"member": "bare wurtzite ZnO(10-10)", "note": "Only a later part of the step has a saddle."}], "agreement": {"margin": 0.03, "all methods but RPBE": {"on_each_member's_sign": {"agree": 2, "disagree": 0}, "on_each_pair's_order": {"agree": 1, "disagree": 0}}, "all methods": {"on_each_member's_sign": {"agree": 2, "disagree": 0}, "on_each_pair's_order": {"agree": 1, "disagree": 0}}, "rev-vdW-DF2 against r²SCAN+rVV10": {"on_each_member's_sign": {"agree": 2, "disagree": 0}, "on_each_pair's_order": {"agree": 1, "disagree": 0}, "mean_difference": -0.005, "mean_absolute_difference_as_percent_of_the_mean_size": 5.8, "mean_absolute_difference_in_changes_between_members_as_percent_of_their_mean_size": 12.2}, "RPBE against r²SCAN+rVV10": {"on_each_member's_sign": {"agree": 2, "disagree": 0}, "on_each_pair's_order": {"agree": 1, "disagree": 0}, "mean_difference": 0.095, "mean_absolute_difference_as_percent_of_the_mean_size": 12.2, "mean_absolute_difference_in_changes_between_members_as_percent_of_their_mean_size": 4.1}}}, {"quantity": "the largest rise on the whole way from the reactants to the products, any desorption included, in eV", "methods_and_checks": [{"for": ["bare Ge(100), with buckled dimers (p(2×2))", "bare monoclinic HfO₂(-111)", "bare wurtzite ZnO(10-10)"], "about": "Plane-wave PAW DFT on slabs in the DFT code, with no zero-point terms. A learned potential proposed the structures, r²SCAN+rVV10 converged them, and any other method is a single point on those. This sort of step missed our check against measurements. Against 2 measured activation energies of water's and methanol's sticking on Si(001), with zero-point terms added, r²SCAN+rVV10 was off by 0.45 eV on average (123% of their mean size), and too low in each. On the same structures the error was 0.27 eV (74%) in HSE06-D3(BJ), 0.33 eV (92%) in rev-vdW-DF2, 0.15 eV (40%) in RPBE. An apparent activation energy of sticking is only a rough measure of the saddle's energy from the gas. No precursor was checked. RPBE has no dispersion term, so can put a state that dispersion binds, as it does a large adsorbed molecule, far too high. The methods' agreement is therefore also counted without it."}, {"for": ["bare TiN(100)"], "about": "Plane-wave PAW DFT on slabs in the DFT code, with no zero-point terms. A learned potential proposed the structures, r²SCAN+rVV10 converged them, and any other method is a single point on those. This sort of step missed our check against measurements. Against 10 barriers from the gas to the dissociation of H₂, CH₄ and NH₃ on elemental metals, derived from experiments, r²SCAN+rVV10 was off by 0.34 eV on average (55% of their mean size), and too low in 9. Of 24 differences over 0.3 eV between those cases, r²SCAN+rVV10 had the right sign in 24, and was off by 0.26 eV (35%) on average. Most of the references are for a rigid face, where ours relaxes. That of H₂ on Ru is on the way in from the gas, where ours is a later saddle. No precursor was checked. RPBE has no dispersion term, so can put a state that dispersion binds, as it does a large adsorbed molecule, far too high. The methods' agreement is therefore also counted without it."}], "members": [{"member": "bare Ge(100), with buckled dimers (p(2×2))", "note": "Its own record lists a doubt. Its saddle is very loose, or another motion's.", "r²SCAN+rVV10": 0.41, "HSE06-D3(BJ)": 0.31, "rev-vdW-DF2": 0.45, "RPBE": 0.52}, {"member": "bare TiN(100)", "note": "Its own record lists a doubt. The program warned of one of its states in rev-vdW-DF2 and RPBE.", "r²SCAN+rVV10": 1.15, "rev-vdW-DF2": 1.1, "RPBE": 1.79}, {"member": "bare monoclinic HfO₂(-111)", "note": "No saddle was found, and the barrier is unknown."}, {"member": "bare wurtzite ZnO(10-10)", "note": "Only a later part of the step has a saddle."}], "agreement": {"margin": 0.03, "all methods but RPBE": {"on_each_member's_sign": {"agree": 2, "disagree": 0}, "on_each_pair's_order": {"agree": 1, "disagree": 0}}, "all methods": {"on_each_member's_sign": {"agree": 2, "disagree": 0}, "on_each_pair's_order": {"agree": 1, "disagree": 0}}, "rev-vdW-DF2 against r²SCAN+rVV10": {"on_each_member's_sign": {"agree": 2, "disagree": 0}, "on_each_pair's_order": {"agree": 1, "disagree": 0}, "mean_difference": -0.005, "mean_absolute_difference_as_percent_of_the_mean_size": 5.8, "mean_absolute_difference_in_changes_between_members_as_percent_of_their_mean_size": 12.2}, "RPBE against r²SCAN+rVV10": {"on_each_member's_sign": {"agree": 2, "disagree": 0}, "on_each_pair's_order": {"agree": 1, "disagree": 0}, "mean_difference": 0.375, "mean_absolute_difference_as_percent_of_the_mean_size": 48.1, "mean_absolute_difference_in_changes_between_members_as_percent_of_their_mean_size": 71.6}}}, {"quantity": "the saddle's energy from the gas, in eV", "methods_and_checks": [{"for": ["bare Ge(100), with buckled dimers (p(2×2))", "bare monoclinic HfO₂(-111)", "bare wurtzite ZnO(10-10)"], "about": "Plane-wave PAW DFT on slabs in the DFT code, with no zero-point terms. A learned potential proposed the structures, r²SCAN+rVV10 converged them, and any other method is a single point on those. This sort of step missed our check against measurements. Against 2 measured activation energies of water's and methanol's sticking on Si(001), with zero-point terms added, r²SCAN+rVV10 was off by 0.45 eV on average (123% of their mean size), and too low in each. On the same structures the error was 0.27 eV (74%) in HSE06-D3(BJ), 0.33 eV (92%) in rev-vdW-DF2, 0.15 eV (40%) in RPBE. An apparent activation energy of sticking is only a rough measure of the saddle's energy from the gas. No precursor was checked. RPBE has no dispersion term, so can put a state that dispersion binds, as it does a large adsorbed molecule, far too high. The methods' agreement is therefore also counted without it."}, {"for": ["bare TiN(100)"], "about": "Plane-wave PAW DFT on slabs in the DFT code, with no zero-point terms. A learned potential proposed the structures, r²SCAN+rVV10 converged them, and any other method is a single point on those. This sort of step missed our check against measurements. Against 10 barriers from the gas to the dissociation of H₂, CH₄ and NH₃ on elemental metals, derived from experiments, r²SCAN+rVV10 was off by 0.34 eV on average (55% of their mean size), and too low in 9. Of 24 differences over 0.3 eV between those cases, r²SCAN+rVV10 had the right sign in 24, and was off by 0.26 eV (35%) on average. Most of the references are for a rigid face, where ours relaxes. That of H₂ on Ru is on the way in from the gas, where ours is a later saddle. No precursor was checked. RPBE has no dispersion term, so can put a state that dispersion binds, as it does a large adsorbed molecule, far too high. The methods' agreement is therefore also counted without it."}], "members": [{"member": "bare Ge(100), with buckled dimers (p(2×2))", "note": "Its own record lists a doubt. Its saddle is very loose, or another motion's.", "r²SCAN+rVV10": -2.71, "HSE06-D3(BJ)": -2.79, "rev-vdW-DF2": -1.95, "RPBE": 0.36}, {"member": "bare TiN(100)", "note": "Its own record lists a doubt. The program warned of one of its states in rev-vdW-DF2 and RPBE.", "r²SCAN+rVV10": -2.04, "rev-vdW-DF2": -1.57, "RPBE": 1.79}, {"member": "bare monoclinic HfO₂(-111)", "note": "No saddle was found, and the barrier is unknown."}, {"member": "bare wurtzite ZnO(10-10)", "note": "Only a later part of the step has a saddle."}], "agreement": {"margin": 0.03, "all methods but RPBE": {"on_each_member's_sign": {"agree": 2, "disagree": 0}, "on_each_pair's_order": {"agree": 1, "disagree": 0}}, "all methods": {"on_each_member's_sign": {"agree": 0, "disagree": 2}, "on_each_pair's_order": {"agree": 1, "disagree": 0}}, "rev-vdW-DF2 against r²SCAN+rVV10": {"on_each_member's_sign": {"agree": 2, "disagree": 0}, "on_each_pair's_order": {"agree": 1, "disagree": 0}, "mean_difference": 0.615, "mean_absolute_difference_as_percent_of_the_mean_size": 25.9, "mean_absolute_difference_in_changes_between_members_as_percent_of_their_mean_size": 43.3}, "RPBE against r²SCAN+rVV10": {"on_each_member's_sign": {"agree": 0, "disagree": 2}, "on_each_pair's_order": {"agree": 1, "disagree": 0}, "mean_difference": 3.45, "mean_absolute_difference_as_percent_of_the_mean_size": 145.3, "mean_absolute_difference_in_changes_between_members_as_percent_of_their_mean_size": 113.4}}}, {"quantity": "the adsorption energy, in eV", "methods_and_checks": [{"for": ["bare Ge(100), with buckled dimers (p(2×2))", "bare monoclinic HfO₂(-111)", "bare wurtzite ZnO(10-10)"], "about": "Plane-wave PAW DFT on slabs in the DFT code, with no zero-point terms. A learned potential proposed the structures, r²SCAN+rVV10 converged them, and any other method is a single point on those. This sort of step missed our check against measurements. Against 2 measured activation energies of water's and methanol's sticking on Si(001), with zero-point terms added, r²SCAN+rVV10 was off by 0.45 eV on average (123% of their mean size), and too low in each. On the same structures the error was 0.27 eV (74%) in HSE06-D3(BJ), 0.33 eV (92%) in rev-vdW-DF2, 0.15 eV (40%) in RPBE. An apparent activation energy of sticking is only a rough measure of the saddle's energy from the gas. No precursor was checked. RPBE has no dispersion term, so can put a state that dispersion binds, as it does a large adsorbed molecule, far too high. The methods' agreement is therefore also counted without it."}, {"for": ["bare TiN(100)"], "about": "Plane-wave PAW DFT on slabs in the DFT code, with no zero-point terms. A learned potential proposed the structures, r²SCAN+rVV10 converged them, and any other method is a single point on those. This sort of step missed our check against measurements. Against 10 barriers from the gas to the dissociation of H₂, CH₄ and NH₃ on elemental metals, derived from experiments, r²SCAN+rVV10 was off by 0.34 eV on average (55% of their mean size), and too low in 9. Of 24 differences over 0.3 eV between those cases, r²SCAN+rVV10 had the right sign in 24, and was off by 0.26 eV (35%) on average. Most of the references are for a rigid face, where ours relaxes. That of H₂ on Ru is on the way in from the gas, where ours is a later saddle. No precursor was checked. RPBE has no dispersion term, so can put a state that dispersion binds, as it does a large adsorbed molecule, far too high. The methods' agreement is therefore also counted without it."}], "members": [{"member": "bare Ge(100), with buckled dimers (p(2×2))", "note": "Its own record lists a doubt.", "r²SCAN+rVV10": -3.12, "HSE06-D3(BJ)": -3.1, "rev-vdW-DF2": -2.41, "RPBE": -0.16}, {"member": "bare TiN(100)", "note": "Its own record lists a doubt. The program warned of one of its states in rev-vdW-DF2 and RPBE.", "r²SCAN+rVV10": -3.19, "rev-vdW-DF2": -2.67, "RPBE": 0.56}, {"member": "bare monoclinic HfO₂(-111)", "note": "Its own record lists a doubt. Its path starts with one bond already parted, for which no saddle was located.", "r²SCAN+rVV10": -3.87, "HSE06-D3(BJ)": -4.03, "rev-vdW-DF2": -3.16, "RPBE": -0.06, "ωB97M-V": -4.21}, {"member": "bare wurtzite ZnO(10-10)", "note": "Its own record lists a doubt. Its path starts with one bond already parted, for which no saddle was located.", "r²SCAN+rVV10": -4.16, "HSE06-D3(BJ)": -3.98, "rev-vdW-DF2": -3.49, "RPBE": -0.52}], "agreement": {"margin": 0.03, "all methods but RPBE": {"on_each_member's_sign": {"agree": 4, "disagree": 0}, "on_each_pair's_order": {"agree": 5, "disagree": 1}}, "all methods": {"on_each_member's_sign": {"agree": 3, "disagree": 1}, "on_each_pair's_order": {"agree": 3, "disagree": 3}}, "rev-vdW-DF2 against r²SCAN+rVV10": {"on_each_member's_sign": {"agree": 4, "disagree": 0}, "on_each_pair's_order": {"agree": 6, "disagree": 0}, "mean_difference": 0.652, "mean_absolute_difference_as_percent_of_the_mean_size": 18.2, "mean_absolute_difference_in_changes_between_members_as_percent_of_their_mean_size": 16.1}, "HSE06-D3(BJ) against r²SCAN+rVV10": {"on_each_member's_sign": {"agree": 3, "disagree": 0}, "on_each_pair's_order": {"agree": 2, "disagree": 1}, "mean_difference": 0.0133, "mean_absolute_difference_as_percent_of_the_mean_size": 3.2, "mean_absolute_difference_in_changes_between_members_as_percent_of_their_mean_size": 32.7}, "RPBE against r²SCAN+rVV10": {"on_each_member's_sign": {"agree": 3, "disagree": 1}, "on_each_pair's_order": {"agree": 4, "disagree": 2}, "mean_difference": 3.54, "mean_absolute_difference_as_percent_of_the_mean_size": 98.7, "mean_absolute_difference_in_changes_between_members_as_percent_of_their_mean_size": 70.0}}}, {"quantity": "the reaction energy, in eV", "methods_and_checks": [{"for": ["bare Ge(100), with buckled dimers (p(2×2))", "bare monoclinic HfO₂(-111)", "bare wurtzite ZnO(10-10)"], "about": "Plane-wave PAW DFT on slabs in the DFT code, with no zero-point terms. A learned potential proposed the structures, r²SCAN+rVV10 converged them, and any other method is a single point on those. This sort of step missed our check against measurements. Against 2 measured activation energies of water's and methanol's sticking on Si(001), with zero-point terms added, r²SCAN+rVV10 was off by 0.45 eV on average (123% of their mean size), and too low in each. On the same structures the error was 0.27 eV (74%) in HSE06-D3(BJ), 0.33 eV (92%) in rev-vdW-DF2, 0.15 eV (40%) in RPBE. An apparent activation energy of sticking is only a rough measure of the saddle's energy from the gas. No precursor was checked. RPBE has no dispersion term, so can put a state that dispersion binds, as it does a large adsorbed molecule, far too high. The methods' agreement is therefore also counted without it."}, {"for": ["bare TiN(100)"], "about": "Plane-wave PAW DFT on slabs in the DFT code, with no zero-point terms. A learned potential proposed the structures, r²SCAN+rVV10 converged them, and any other method is a single point on those. This sort of step missed our check against measurements. Against 10 barriers from the gas to the dissociation of H₂, CH₄ and NH₃ on elemental metals, derived from experiments, r²SCAN+rVV10 was off by 0.34 eV on average (55% of their mean size), and too low in 9. Of 24 differences over 0.3 eV between those cases, r²SCAN+rVV10 had the right sign in 24, and was off by 0.26 eV (35%) on average. Most of the references are for a rigid face, where ours relaxes. That of H₂ on Ru is on the way in from the gas, where ours is a later saddle. No precursor was checked. RPBE has no dispersion term, so can put a state that dispersion binds, as it does a large adsorbed molecule, far too high. The methods' agreement is therefore also counted without it."}], "members": [{"member": "bare Ge(100), with buckled dimers (p(2×2))", "note": "Its own record lists a doubt.", "r²SCAN+rVV10": -2.9, "HSE06-D3(BJ)": -3.06, "rev-vdW-DF2": -2.15, "RPBE": 0.19}, {"member": "bare TiN(100)", "note": "Its own record lists a doubt. The program warned of one of its states in rev-vdW-DF2 and RPBE.", "r²SCAN+rVV10": -2.71, "rev-vdW-DF2": -2.24, "RPBE": 0.87}, {"member": "bare monoclinic HfO₂(-111)", "note": "Its own record lists a doubt.", "r²SCAN+rVV10": -4.21, "HSE06-D3(BJ)": -4.44, "rev-vdW-DF2": -3.5, "RPBE": -0.49, "ωB97M-V": -4.47}, {"member": "bare wurtzite ZnO(10-10)", "note": "Its own record lists a doubt.", "r²SCAN+rVV10": -4.45, "HSE06-D3(BJ)": -4.35, "rev-vdW-DF2": -3.89, "RPBE": -1.23}], "agreement": {"margin": 0.03, "all methods but RPBE": {"on_each_member's_sign": {"agree": 4, "disagree": 0}, "on_each_pair's_order": {"agree": 4, "disagree": 2}}, "all methods": {"on_each_member's_sign": {"agree": 2, "disagree": 2}, "on_each_pair's_order": {"agree": 4, "disagree": 2}}, "rev-vdW-DF2 against r²SCAN+rVV10": {"on_each_member's_sign": {"agree": 4, "disagree": 0}, "on_each_pair's_order": {"agree": 5, "disagree": 1}, "mean_difference": 0.622, "mean_absolute_difference_as_percent_of_the_mean_size": 17.4, "mean_absolute_difference_in_changes_between_members_as_percent_of_their_mean_size": 15.2}, "HSE06-D3(BJ) against r²SCAN+rVV10": {"on_each_member's_sign": {"agree": 3, "disagree": 0}, "on_each_pair's_order": {"agree": 2, "disagree": 1}, "mean_difference": -0.0967, "mean_absolute_difference_as_percent_of_the_mean_size": 4.2, "mean_absolute_difference_in_changes_between_members_as_percent_of_their_mean_size": 21.3}, "RPBE against r²SCAN+rVV10": {"on_each_member's_sign": {"agree": 2, "disagree": 2}, "on_each_pair's_order": {"agree": 6, "disagree": 0}, "mean_difference": 3.4, "mean_absolute_difference_as_percent_of_the_mean_size": 95.4, "mean_absolute_difference_in_changes_between_members_as_percent_of_their_mean_size": 34.5}}}]}